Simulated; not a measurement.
{"formula": "La12Mn3Al4Se28", "space_group": "P1", "property": "effective masses", "method": {"name": "r²SCAN+rVV10 without spin–orbit coupling or phonons, as the bare bands' conductivity masses, averaged over each edge's carriers at 300 K", "program": "The DFT code and BoltzTraP2 26.3.1"}, "notes": ["A carrier's mass is the harmonic mean over directions.", "The distance to the next band is the least at one k-point, among the states within 0.1 eV of the edge.", "A density-of-states mass is that of one band with both spins which would hold as many carriers.", "The moments are held in their order, which a real crystal may have lost at 300 K. Another order, even of nearly the same energy, can halve or double a heavy mass.", "The calculated cell is nearly 2 copies of a smaller one. That folds the bands, so the next band can be the same one, brought from another wavevector.", "The remaining notes are on the crystal's structure and ground state.", "r²SCAN+rVV10 can choose the wrong magnetic order, or give one to a crystal that really has none."], "caution": "Some of these results are doubtful; see the notes after them.", "values": {"electron_mass_mₑ": 6.9, "electron_masses_by_direction_mₑ": {"at 9° from the normal to the ac plane": 4.5, "at 3° from a": 8.0, "at 12° from the normal to the ab plane": 12}, "electron_density_of_states_mass_mₑ": 3.9, "effective_density_of_conduction_states_at_300_K_per_cm3": 1.9e+20, "distance_to_the_next_conduction_band_of_its_spin_eV": 0.02, "distance_to_the_conduction_bottom_of_the_other_spin_eV": 1.34, "hole_mass_mₑ": 3.4, "hole_masses_by_direction_mₑ": {"at 12° from [110]": 2.1, "at 14° from [1−10]": 3.8, "at 15° from the normal to the ab plane": 7.3}, "hole_density_of_states_mass_mₑ": 2.6, "effective_density_of_valence_states_at_300_K_per_cm3": 1e+20, "distance_to_the_next_valence_band_of_its_spin_eV": 0.01, "distance_to_the_valence_top_of_the_other_spin_eV": 0.03}, "structure": {"cell": {"a": 10.539, "b": 12.301, "c": 12.345, "alpha": 61.86, "beta": 64.58, "gamma": 64.63}, "sites": [["La", "1a", 0, 0, 0], ["La", "1a", -0.012, 0.5069, 0.4923], ["La", "1a", 0.0716, 0.6955, 0.7037], ["La", "1a", 0.0838, 0.205, 0.1893], ["La", "1a", 0.3643, 0.1885, 0.6728], ["La", "1a", 0.3701, 0.6712, 0.175], ["La", "1a", 0.4486, 0.3682, 0.8882], ["La", "1a", 0.4542, 0.8864, 0.3585], ["La", "1a", 0.594, 0.2471, 0.2359], ["La", "1a", 0.6, 0.7368, 0.7404], ["La", "1a", 0.8458, 0.1448, 0.6261], ["La", "1a", 0.856, 0.6292, 0.1391], ["Mn", "1a", 0.2218, 0.216, 0.4064], ["Mn", "1a", 0.2238, 0.6891, 0.9383], ["Mn", "1a", 0.2222, 0.9619, 0.6686], ["Al", "1a", 0.5603, 0.9349, 0.0134], ["Al", "1a", 0.5554, 0.4437, 0.5224], ["Al", "1a", 0.8887, 0.3562, 0.937], ["Al", "1a", 0.8932, 0.8577, 0.4333], ["Se", "1a", -0.0051, 0.8901, 0.8253], ["Se", "1a", 0.0761, 0.7117, 0.161], ["Se", "1a", 0.076, 0.1923, 0.6696], ["Se", "1a", 0.1303, 0.2138, 0.9308], ["Se", "1a", 0.1308, 0.7098, 0.4356], ["Se", "1a", 0.1258, 0.514, 0.9648], ["Se", "1a", 0.1309, 0.0268, 0.4571], ["Se", "1a", 0.3067, 0.3916, 0.3828], ["Se", "1a", 0.323, 0.9089, 0.8569], ["Se", "1a", 0.3188, 0.9367, 0.1571], ["Se", "1a", 0.3196, 0.4467, 0.6703], ["Se", "1a", 0.3553, 0.7397, 0.6611], ["Se", "1a", 0.3793, 0.1971, 0.1771], ["Se", "1a", 0.4471, 0.0449, 0.4929], ["Se", "1a", 0.471, 0.5379, 0.9866], ["Se", "1a", 0.558, 0.1233, 0.8317], ["Se", "1a", 0.5563, 0.6249, 0.3341], ["Se", "1a", 0.6413, 0.2546, 0.4707], ["Se", "1a", 0.658, 0.7419, 0.9699], ["Se", "1a", 0.6979, 0.4191, 0.6432], ["Se", "1a", 0.7122, 0.9083, 0.1272], ["Se", "1a", 0.7439, 0.2354, 0.9655], ["Se", "1a", 0.7383, 0.7463, 0.4591], ["Se", "1a", 0.7985, 0.4045, 0.1273], ["Se", "1a", 0.7996, 0.9056, 0.6241], ["Se", "1a", 0.8885, 0.0461, 0.2518], ["Se", "1a", 0.8923, 0.536, 0.7473], ["Se", "1a", 0.9806, 0.3651, 0.3539]], "relaxed_in": "r²SCAN+rVV10", "starting_structure": "a calculated one from the Materials Project"}, "ground_state": {"method": "r²SCAN+rVV10", "program": "dft", "energy_above_hull_meV_per_atom": 12, "magnetic_order": "ferrimagnetic", "kind_of_order_is_decided_in_this_method": false}, "notes_on_the_results": {"notes": ["The gap of these bands, 0.26 eV, is well under HSE06's, 0.65, but HSE06 can overstate the gaps of such compounds, so either may be the nearer.", "The real crystal may be a metal, without these band edges.", "The remaining notes are on the crystal's structure and ground state.", "The magnetic order is undecided, since the lowest states are too close to rank with confidence.", "Calculated moments can open a gap as narrow as this crystal's in one that is really a metal, as r²SCAN's do in TaSe₂, though a real gap may also be wider."], "on_the_method": {"known_error": "We have no test on magnets or on bands as narrow as its electrons' and holes', whose masses depend strongly on the functional, and whose real carriers often hop as small polarons."}}, "run_times": {"this_property": ["r²SCAN+rVV10 single point with band energies, 8 runs (47 atoms, 48 k-points, spin-polarised): from 4.9 min (bands at 26 k-points) to 43 min (bands at 210 k-points) on 16 vCPUs (Intel Xeon), summing to 3.3 h.", "BoltzTraP2, band interpolation and Boltzmann transport (47 atoms, 12 bands, 468 irreducible k-points): 3 s on 4 vCPUs (Intel Xeon).", "Together these used 52 vCPU-hours."]}}